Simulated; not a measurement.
{"formula": "C16H13BrO4", "space_group": "P-1", "property": "Bader charges", "method": {"name": "r²SCAN+rVV10, with Bader's analysis of the density", "program": "our DFT code", "known_error": "In our tests on over 100 crystals, our DFT code's and VASP's mean charges of an element differed by 0.01 e in the median, and by about 0.3 e at most, in perchlorates, where our DFT code's match a calculation with all the electrons."}, "notes": ["Sites are numbered by element in the order of the structure's list, and are given only where an element's atoms differ by 0.05 e or more.", "A Bader charge is not an oxidation state: in a salt it's usually smaller, and in an alloy it also counts how the atoms share the space.", "Our own script averages the atoms' charges, and gives any maximum of the density on a bond between two like atoms of a non-metal or metalloid to those atoms.", "The remaining notes are on the crystal's structure and ground state.", "In a crystal of molecules, the gap in r²SCAN+rVV10 was typically 35 to 45% narrower than by G₀W₀ in our tests."], "structure": {"cell": {"a": 7.842, "b": 7.643, "c": 11.152, "alpha": 86.99, "beta": 84.32, "gamma": 89.9}, "sites": [["C", "2i", 0.0287, 0.1281, 0.3485], ["C", "2i", 0.0451, 0.2317, 0.4455], ["C", "2i", 0.0583, 0.7631, 0.0154], ["C", "2i", 0.0863, 0.5244, 0.1636], ["C", "2i", 0.083, 0.4565, 0.7924], ["C", "2i", 0.1028, 0.7126, 0.4887], ["C", "2i", 0.1112, 0.2185, 0.9396], ["C", "2i", 0.1307, 0.9222, 0.683], ["C", "2i", 0.1593, 0.6357, 0.0686], ["C", "2i", 0.1833, 0.3256, 0.8426], ["C", "2i", 0.2647, 0.7596, 0.5192], ["C", "2i", 0.2771, 0.8655, 0.6165], ["C", "2i", 0.3601, 0.2918, 0.7936], ["C", "2i", 0.4086, 0.7283, 0.9427], ["C", "2i", 0.4072, 0.6034, 0.3374], ["C", "2i", 0.4241, 0.7061, 0.4487], ["H", "2i", 0.0894, 0.6341, 0.4119], ["H", "2i", 0.1104, 0.8451, 0.9387], ["H", "2i", 0.1403, 1.0069, 0.7568], ["H", "2i", 0.1385, 0.5414, 0.7179], ["H", "2i", 0.1653, 0.4227, 0.2006], ["H", "2i", 0.1703, 0.2635, 0.4716], ["H", "2i", 0.1906, 0.121, 0.9807], ["H", "2i", 0.3258, 0.6741, 0.2775], ["H", "2i", 0.3516, 0.4748, 0.3643], ["H", "2i", 0.3526, 0.7165, 0.8575], ["H", "2i", 0.4025, 0.9048, 0.6387], ["H", "2i", 0.3994, 0.8634, 0.9702], ["H", "2i", 0.4582, 0.3124, 0.0677], ["O", "2i", 0.3266, 0.6105, 0.0345], ["O", "2i", 0.4294, 0.4285, 0.7237], ["O", "2i", 0.4373, 0.1564, 0.8124], ["O", "2i", 0.4346, 0.2577, 0.5229], ["Br", "2i", 0.2301, 0.0491, 0.259]], "relaxed_in": "r²SCAN+rVV10", "starting_structure": "a measured one from the Crystallography Open Database"}, "values": {"mean_charges_e": {"C": 0.23, "H": 0.08, "O": -1.18, "Br": -0.06}, "charges_of_unlike_sites_e": {"C1": -0.13, "C2": 0.0, "C3": -0.02, "C4": -0.02, "C5": -0.03, "C6": -0.04, "C7": -0.03, "C8": 0.01, "C9": 0.55, "C10": -0.01, "C11": -0.03, "C12": -0.01, "C13": 1.6, "C14": 0.44, "C15": 0.44, "C16": 1.03, "H1": 0.07, "H2": 0.06, "H3": 0.09, "H4": 0.08, "H5": 0.06, "H6": 0.12, "H7": 0.07, "H8": 0.1, "H9": 0.09, "H10": 0.05, "H11": 0.11, "H12": 0.05, "H13": 0.07, "O1": -1.16, "O2": -1.15, "O3": -1.23, "O4": -1.19}, "mean_basin_volumes_Å3": {"C": 9.6, "H": 6.1, "O": 15.8, "Br": 35.2}}, "ground_state": {"method": "r²SCAN+rVV10", "program": "our DFT code", "energy_above_hull_meV_per_atom": 237, "magnetic_order": "none"}, "notes_on_the_results": {"notes": ["The remaining notes are on the crystal's structure and ground state.", "Its volume ends 7% smaller than in the measured structure from which it began. The calculation leaves out thermal and zero-point expansion."]}, "run_times": {"this_property": ["Our DFT code, r²SCAN+rVV10 single point with Bader charges (68 atoms, 64 k-points): 62 s on 16 vCPUs (Intel Xeon)."]}}